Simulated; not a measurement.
{"formula": "AgCuCdSiSe4", "space_group": "I-4", "property": "lattice thermal conductivity", "of": {"temperature_K": 600}, "method": {"name": "the phonons' Boltzmann equation with three-phonon, four-phonon and isotope scattering, and wave-like tunnelling between branches, on forces from r²SCAN", "program": "The DFT code, phono3py 4.13 and FourPhonon 1.3, with our own scripts for the force constants", "known_error": "In our tests near 300 K, some in PBEsol, crystals that were too anharmonic for this method or had imaginary modes came out at 0.3 to 4 times the measured value."}, "notes": ["Ag and Cu are ordered here on sites with like surroundings, over which a real sample may mix them at random. The conductivity is the ordered model's. Scattering by disorder is left out, so the disordered alloy's may be several times lower, above all where it mixes unlike masses.", "Wavevectors q are in the reciprocal axes of the conventional cell.", "The remaining notes are on the crystal's structure and ground state.", "r²SCAN puts Cu's and Ag's filled d levels too high, so such a compound's gap is typically 0.6 to 1.1 eV too narrow, and can close."], "caution": "Some of these results are doubtful; see the notes after them.", "structure": {"cell": {"a": 5.832, "c": 11.269}, "sites": [["Ag", "2a", 0, 0, 0], ["Cu", "2b", 0, 0, 0.5], ["Cd", "2c", 0, 0.5, 0.25], ["Si", "2d", 0, 0.5, 0.75], ["Se", "8g", 0.2054, 0.2622, 0.6265]], "relaxed_in": "r²SCAN", "starting_structure": "a calculated one from the Open Quantum Materials Database"}, "values": {"conductivity_W_per_m_K": null}, "ground_state": {"method": "r²SCAN", "program": "dft", "energy_above_hull_meV_per_atom": 12, "magnetic_order": "none"}, "notes_on_the_results": {"notes": ["The conductivity isn't settled, since in displacements as large as thermal motion's at 600 K the cubic forces are 31.0% of the harmonic ones, and we trust force constants of the lattice at rest only up to 30%. The fitted force constants give no imaginary phonon.", "Its phonons' widths are on average 10.3% of their frequencies, where we trust this perturbation theory only up to 8%. The solution itself came to 0.59 W/(m K), as a mean over directions. That and the figures below may be far off, and count as no values. In our tests, crystals that were too anharmonic mostly came out at 0.4 to 0.9 times their measured conductivities, but CuI at 4 times. The force constants were fitted to the forces in 178 randomly displaced supercells, with Born charges found by perturbation theory with r²SCAN.", "By direction, the solution came to 0.62 W/(m K) in the plane of a and b, and 0.53 along c.", "The heat capacity is 1.70 MJ/(m³ K). In displacements as large as classical thermal motion's, the cubic forces are 31% of the harmonic ones. The strongest bonds set that figure, which says little of a loosely held atom. Over all the modes, most of which carry little heat, the phonons' widths are on average 10.3% of their frequencies. Four-phonon collisions make 35% of the scattering of those that carry the heat.", "Half of the heat is carried by phonons below 21 cm⁻¹, and nine tenths below 67, in a spectrum that reaches 414 and whose widest gap runs from 216 to 375. Half is carried by free paths of over 17 nm, in modes that hold 0.33% of the heat capacity. Half is carried by phonons that are faster than 1.7 km/s, and half by those that live longer than 11 ps. These medians follow whichever modes still carry the heat, so more scattering can raise them.", "By frequency, in steps of 20 cm⁻¹ from zero, the shares of the heat are 44, 32, 11, 5, 3 and 1%, with 4% above 120. By branch, counted from the lowest at each wavevector, the first 6 carry 30, 31, 14, 3, 4 and 8%, and the other 18 together 9%.", "These are the 8 modes with the largest shares of the heat on this mesh of 1,210 wavevectors, each with its number of equivalent wavevectors, its frequency, speed and lifetime, and their joint share: branch 2 at q = (1/11, 0, 0), ×4, 11 cm⁻¹, 2.1 km/s, 50 ps, 6.3%; branch 3 at q = (1/11, 0, 0), ×4, 20 cm⁻¹, 3.8 km/s, 13 ps, 5.4%; branch 2 at q = (1/11, 0, 1/5), ×8, 18 cm⁻¹, 2.0 km/s, 20 ps, 4.4%; branch 1 at q = (1/11, 0, 1/5), ×8, 12 cm⁻¹, 1.4 km/s, 36 ps, 4.0%; branch 3 at q = (0, 0, 1/5), ×2, 21 cm⁻¹, 3.4 km/s, 18 ps, 3.7%; branch 1 at q = (1/11, 0, 0), ×4, 10 cm⁻¹, 1.9 km/s, 31 ps, 3.4%; branch 2 at q = (1/11, 1/11, 1/5), ×8, 16 cm⁻¹, 1.5 km/s, 25 ps, 2.9%; branch 2 at q = (1/11, 1/11, 0), ×4, 17 cm⁻¹, 2.2 km/s, 22 ps, 2.8%. The modes nearest Γ also stand for the longer waves that the mesh misses, so their shares, and those of the lowest frequencies, depend on the mesh. The four-phonon rates are sampled at random, so the lifetime and share of a mode that is scattered mostly that way can be far off.", "It would be 47% higher without four-phonon scattering, the same with one isotope of each element, and the same by relaxation times, which treat every collision as resisting the flow. Tunnelling between modes gives 29% of it, or 0.17 W/(m K), which is left out of the shares of the heat above. Our own correction for the longest sound waves, which phono3py's mesh samples poorly, gives 13% of the conductivity. In grains of 100 nm, whose walls scatter every phonon, it is 0.49 W/(m K), or 83% as much. Of the heat in those grains, tunnelling aside, half is carried below 26 cm⁻¹ and nine tenths below 88, and the lowest three branches carry 69%. With the bulk crystal's tunnelling, the conductivity within such a grain is 0.53 W/(m K) along a, 0.53 along b and 0.42 along c. Tunnelling isn't calculated again for the mean values without four-phonon scattering, with one isotope of each element and in grains, but is held at 0.17 W/(m K).", "By the fitted force constants, the lowest optical mode at Γ is 35 cm⁻¹, moving the atoms mostly perpendicular to c, with 33% of its kinetic energy on Cd, 31% on Se and 29% on Ag; and the lowest mode of the waves that double the cell, at q = (1/2, 1/2, 0), is 30 cm⁻¹, moving the atoms mostly perpendicular to c, with 50% of its kinetic energy on Ag, 35% on Se and 15% on Cu. Under 40 cm⁻¹ the fit can be off by tens of cm⁻¹, and can hide a weak instability.", "At 600 K its phonons are strongly damped. Heat then also shifts their frequencies, which is left out, and can change the value by a third or more.", "A separate calculation of its harmonic spectrum, by frozen waves, found no imaginary mode at its own wavevectors."]}, "run_times": {"this_property": ["Drawing of randomly displaced supercells: 1 s on 4 vCPUs (Intel Xeon).", "r²SCAN single point, 100 runs: from 11 s (32 atoms, 12 k-points) to 50 s (40 atoms, 9 k-points) on 16 vCPUs, summing to 28 min.", "r²SCAN single point, 82 runs: from 15 s (24 atoms, 9 k-points) to 46 s (40 atoms, 6 k-points) on 4 vCPUs (AMD EPYC), summing to 41 min.", "r²SCAN DFPT permittivity and Born charges with their ground state (8 atoms, 200 k-points, further k-points of its own for the field's response): 57 s on 16 vCPUs (AMD EPYC).", "phono3py and FourPhonon, phonon Boltzmann transport with three-phonon scattering and randomly sampled four-phonon processes, after a fit of force constants to given forces (8 atoms, 1,210 three-phonon q-points): 2.2 min on 16 vCPUs (Intel Xeon).", "Together these used 11 vCPU-hours."]}}